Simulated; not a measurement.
{"formula": "Ba2CoO4", "space_group": "Pnma", "property": "band gap", "method": {"name": "HSE06, without phonons or spin–orbit coupling", "program": "dft", "known_error": "In our tests on 44 magnetic insulators of 3d metals, HSE06 missed the measured gap, mostly an edge of absorption, by 0.7 eV on average, and was usually too wide."}, "notes": ["Whether the gap is direct is judged in the zone of the magnetic cell, which is twice as large as the crystal's primitive cell and folds its bands.", "Excitations within a partly filled d shell can absorb light far below this gap.", "The remaining notes are on the crystal's structure and ground state.", "r²SCAN+U can choose the wrong magnetic order, or give one to a crystal that really has none."], "structure": {"cell": {"a": 7.633, "b": 5.878, "c": 10.494}, "sites": [["Ba", "4c", 0.0111, 0.25, 0.1905], ["Ba", "4c", 0.3514, 0.25, 0.9223], ["Co", "4c", 0.2761, 0.25, 0.5775], ["O", "4c", 0.0089, 0.25, 0.9162], ["O", "4c", 0.1912, 0.25, 0.4166], ["O", "8d", 0.1838, 0.0015, 0.6483]], "relaxed_in": "r²SCAN+U (U = 2.3 eV on Co)", "starting_structure": "a calculated one from the Materials Project"}, "values": {"band_gap_eV": 3.19, "gap_type": "direct", "least_direct_gap_eV": 3.19, "sizes_of_the_largest_moments_within_atomic_spheres_μB": {"Co": 3.03, "O": 0.4}}, "measured": ["Measured on Ba2CoO4 (monoclinic, P21/c): ordered moment 2.69 μB (single crystal, for Co, 5 K, single-crystal neutron diffraction).", "Measured on Ba2CoO4 (P21/c): ordered moment 2.69 μB (for Co, at 5 K, by neutron diffraction, on a single crystal)."], "ground_state": {"method": "r²SCAN+U", "program": "dft", "energy_above_hull_meV_per_atom": 0, "band_gap_eV": 1.88, "magnetic_order": "antiferromagnetic"}, "run_times": {"this_property": ["HSE06 single point with band energies (56 atoms, 8 k-points, bands at 1 k-point, spin-polarised): 88 s on 32 vCPUs (AMD EPYC)."]}}